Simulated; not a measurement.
{"formula": "LaAl3", "space_group": "P6_3/mmc", "property": "optical response and colour of a metal", "method": {"name": "r²SCAN", "program": "dft", "known_error": "In our tests on 21 metals, its reflectance near 633 nm missed the measured one by 4 percentage points in the median, but by 19 to 28 in copper, TiN and AuAl₂, and in an earlier test by 38 in VN."}, "notes": ["The spectrum is that of independent particles, without local fields or spin–orbit coupling. The free electrons' damping isn't calculated, but taken as 0.1 eV. The transitions between bands are smeared by 0.1 eV, and their lifetimes, which would smooth peaks and dips, are left out.", "A reflectance is a flat surface's at normal incidence, and the colour is that of its mirror reflection in daylight. They and ε are means over polarisations. The film is free-standing and has that mean ε, and the sunlight is AM1.5G. The sphere is far smaller than the wavelength, and a value for a range is a mean over photon energy.", "r²SCAN misplaces the f levels of La, so the transitions from or to them are unreliable.", "The lowest plasmon is taken as the first energy at which ε₁ rises through zero with an ε₂ under 2, or under 5 if that zero is sharp. The strongest peak of energy loss can lie far higher. Over 8 eV ε₁ often grazes zero, so the plasmon can be many eV wide, and another zero could have counted. Its energy hasn't been tested against measurement."], "caution": "The crystal's structure or ground state is in some doubt; see the notes after the results.", "values": {"unscreened_plasma_energy_of_free_electrons_eV": 3.58, "least_unscreened_plasma_energy_over_polarisations_eV": 2.7, "polarisation_of_plasmon_and_onset": "along c", "lowest_plasmon_eV": 13.32, "interband_onset_eV": null, "reflectance_percent": {"450 nm": 61, "550 nm": 63, "633 nm": 62, "650 nm": 62}, "permittivity_at_633_nm": {"ε1": -3.7, "ε2": 31}, "interband_ε2": {"0.5 eV": 31, "0.75 eV": 33, "1 eV": 41, "1.25 eV": 35, "1.5 eV": 38, "2 eV": 30, "3 eV": 14, "5 eV": 9.5}, "plasmonic_quality_−ε1/ε2_at_633_nm": 0.12, "colour_CIELAB": {"L*": 83, "a*": -1, "b*": 1, "C*": 1}, "sunlight_absorbed_by_an_opaque_piece_percent": 38, "daylight_through_a_10_nm_film_percent": 16, "width_of_hyperbolic_range_eV": 0.0, "absorption_of_a_small_sphere_in_water_um2_per_um3": {"400 to 700 nm": 13, "700 to 1350 nm": 3.7}, "mean_interband_ε2_from_800_to_2500_nm": 36}, "structure": {"cell": {"a": 6.73, "c": 4.57}, "sites": [["La", "2c", "1/3", "2/3", 0.25], ["Al", "6h", 0.8638, 0.7276, 0.25]], "relaxed_in": "r²SCAN", "starting_structure": "a calculated one from the Materials Project"}, "ground_state": {"method": "r²SCAN", "program": "dft", "energy_above_hull_meV_per_atom": 0, "magnetic_order": "none"}, "notes_on_the_results": {"notes": ["The free electrons' plasma energy is 3.58 eV (2.7 across c and 4.9 along c). The plasmon is given for light polarised along c, where the crystal conducts best. That polarisation's ε₁ first rises through zero at 0.87 eV, but with an ε₂ of 37 that is too damped to count as a plasmon. The lowest zero that is sharp, or has little loss, is the plasmon at 13.32 eV.", "Up to 8 eV, the mean ε₂ of the transitions between bands has a local peak of 42 at 1.0 eV. For light polarised along c, the ε₂ of the transitions between bands is already over 1 at 0.3 eV, the lowest energy that is looked at, so no onset is given. A clear window, in which it stays under 1 just above the plasmon, is looked for only where the plasmon lies under 5 eV.", "At 633 nm, by axis, ε is 0.52 + 28i across c and −12 + 37i along c. Depending on the polarisation, it reflects 59% across c and 69% along c, a contrast of 10 points.", "The absorption of a small sphere of it in water has no strong, clear peak between 0.5 and 5 eV, but rises to 57 μm² per μm³ by 5 eV. The sphere's plasmon needs ε₁ near −3.5 and a small ε₂.", "From 0.41 eV to 0.87 eV, ε₁ is negative for one polarisation and positive for another, and that is the widest of several such stretches. But to count as hyperbolic it has to be larger in size than ε₂ in both, and no such range is 0.05 eV wide. Within that stretch it comes nearest at 0.68 eV, where ε is 26 + 38i across c and −33 + 26i along c.", "The remaining notes are on the crystal's structure and ground state.", "Learned potentials relaxed some other structures of this formula and put them higher, and DFT didn't calculate them, so one may still be lower."]}, "run_times": {"this_property": ["r²SCAN single point with independent-particle optics (8 atoms, 490 k-points, 75 empty bands): 21 min on 4 vCPUs (Intel Xeon)."]}}